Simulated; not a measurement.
{"formula": "HgZn3Te4", "space_group": "Pmn2_1", "property": "second-order optical susceptibility", "method": {"name": "r²SCAN perturbation theory to third order, for the electrons at low frequency with the ions held, on the structure from r²SCAN+rVV10", "program": "The DFT code, with our own scripts for the figures over directions", "known_error": "In our tests on CdTe, ZnGeP₂, GaAs and ZnO, whose gaps in r²SCAN are under 1.5 eV, the largest entries were 1.2, 1.2, 1.35 and 3.2 times those measured with infrared light (ZnO's by Zu et al., arXiv:2304.14532), and a smaller entry was far rougher."}, "notes": ["The response has local fields but no excitons, and keeps r²SCAN's own gap, which is about 1.2 eV on its k-mesh, though a mesh can miss the band edges.", "d is half of χ⁽²⁾, in Voigt's notation with x, y and z along a, b and c. Symmetry, and Kleinman's at low frequency, gives the entries that aren't listed, and all change sign in the inverted crystal.", "A powder's d is Kurtz and Perry's root mean square over orientations, which ignores phase matching. The largest d is a size, without its sign.", "The tests that give the known error had no compound of Hg.", "The values leave out spin–orbit coupling.", "The remaining notes are on the crystal's structure and ground state.", "Without spin–orbit coupling, a narrow gap in r²SCAN+rVV10 of a compound of Sb, Te, Hg or Tl can be too wide as well as too narrow.", "With spin–orbit coupling a gap in r²SCAN+rVV10 is usually too narrow, so it needn't be nearer the real one than the gap without."], "values": {"powder_d_pm_per_V": 49.7, "largest_d_with_pump_and_harmonic_polarised_alike_pm_per_V": 103, "light_polarised_for_that_d": "along c", "d_pm_per_V": {"d33": 103, "d31": -42.0, "d32": -38.9}, "refractive_indices_for_light_polarised": {"along a": 2.925, "along b": 2.902, "along c": 2.944}, "miller_ratio_pm_per_V": 0.116}, "structure": {"cell": {"a": 8.719, "b": 7.549, "c": 7.193}, "sites": [["Hg", "2a", 0, 0.1658, 0], ["Zn", "2a", 0, 0.8273, 0.4953], ["Zn", "4b", 0.2496, 0.335, 0.4935], ["Te", "2a", 0, 0.1617, 0.3906], ["Te", "2a", 0, 0.8155, 0.8617], ["Te", "4b", 0.2388, 0.6594, 0.3604]], "relaxed_in": "r²SCAN+rVV10", "starting_structure": "a calculated one from the Alexandria database"}, "ground_state": {"method": "r²SCAN+rVV10", "program": "dft", "energy_above_hull_meV_per_atom": 9, "magnetic_order": "none"}, "notes_on_the_results": {"notes": ["Miller's ratio is the powder's d over the cube of the mean linear susceptibility. The run bounds its own numerical error at 0.01 pm/V in an entry of d."]}, "run_times": {"this_property": ["r²SCAN DFPT Raman tensors and χ⁽²⁾ with their ground state (16 atoms, 36 k-points, 448-point k-mesh for the density and further k-points of its own for the field's response): 2.2 h on 16 vCPUs (Intel Xeon)."]}}